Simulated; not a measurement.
{"formula": "Y2MgCu4Ga3", "space_group": "P-4m2", "property": "electric field gradients and quadrupole couplings", "method": {"name": "r²SCAN", "program": "dft", "known_error": "In our tests on 74 crystals, 83 quadrupole couplings of various elements lay typically 10% from the measured ones, and within 25% four times in five, though small ones can be far off."}, "notes": ["The gradients are for atoms at rest. Vzz is the tensor's principal value of largest size. A coupling is the size of eQVzz/h, for the isotope's tabulated quadrupole moment Q (Stone, IAEA, INDC(NDS)-0833, 2021). A site's number counts its element's sites in the structure's order."], "caution": "Some of these results are doubtful; see the notes after them.", "values": {"sites": {"Y": {"Vzz_1e21_V_per_m2": 3.67, "asymmetry": 0.65}, "Mg": {"Vzz_1e21_V_per_m2": -0.34, "asymmetry": 0.0, "isotope": "25Mg", "quadrupole_coupling_size_MHz": 1.62, "highest_NQR_line_MHz": 0.485}, "Cu1": {"Vzz_1e21_V_per_m2": -0.11, "asymmetry": 0.0, "Vzz_axis": "along c", "isotope": "63Cu", "quadrupole_coupling_size_MHz": 0.587, "highest_NQR_line_MHz": 0.293}, "Cu2": {"Vzz_1e21_V_per_m2": 0.29, "asymmetry": 0.0, "Vzz_axis": "along c", "isotope": "63Cu", "quadrupole_coupling_size_MHz": 1.57, "highest_NQR_line_MHz": 0.784}, "Cu3": {"Vzz_1e21_V_per_m2": 2.1, "asymmetry": 0.95, "Vzz_axis": "at right angles to c", "isotope": "63Cu", "quadrupole_coupling_size_MHz": 11.2, "highest_NQR_line_MHz": 6.35}, "Ga1": {"Vzz_1e21_V_per_m2": -0.69, "asymmetry": 0.0, "isotope": "69Ga", "quadrupole_coupling_size_MHz": 2.87, "highest_NQR_line_MHz": 1.44}, "Ga2": {"Vzz_1e21_V_per_m2": 1.59, "asymmetry": 0.67, "isotope": "69Ga", "quadrupole_coupling_size_MHz": 6.58, "highest_NQR_line_MHz": 3.53}}}, "structure": {"cell": {"a": 4.122, "c": 10.24}, "sites": [["Y", "2g", 0, 0.5, 0.2658], ["Mg", "1a", 0, 0, 0], ["Cu", "1c", 0.5, 0.5, 0.5], ["Cu", "1d", 0, 0, 0.5], ["Cu", "2g", 0, 0.5, 0.8558], ["Ga", "1b", 0.5, 0.5, 0], ["Ga", "2g", 0, 0.5, 0.6255]], "relaxed_in": "r²SCAN", "starting_structure": "a calculated one from the Alexandria database"}, "ground_state": {"method": "r²SCAN", "program": "dft", "energy_above_hull_meV_per_atom": 50, "magnetic_order": "none"}, "notes_on_the_results": {"notes": ["At Cu1, a coarser mesh of k-points changes the gradient by 29%.", "At Cu2, a coarser mesh of k-points changes the gradient by 24%.", "By Löwdin's projections, Cu1's d orbitals hold 9.69 electrons, and dxy + dx²−y² − (dxz + dyz)/2 − dz² is +0.01, with z along the axis of Vzz; Cu2's d orbitals hold 9.70 electrons, and dxy + dx²−y² − (dxz + dyz)/2 − dz² is +0.01, with z along the axis of Vzz; Cu3's d orbitals hold 9.74 electrons, and dxy + dx²−y² − (dxz + dyz)/2 − dz² is −0.03, with z along the axis of Vzz. These counts move charge from anions to cations, so they compare only between sites with like neighbours, and to about 0.03 electron. A positive imbalance makes Vzz more positive, but uneven p orbitals, which aren't counted, often outweigh it.", "At Y, Mg, Ga1 and Ga2, a coarser mesh of k-points may change the gradient by up to a quarter, or by 0.04 × 10²¹ V/m² where it is small.", "Where the asymmetry is near 1, Vzz's sign and axis say little."]}, "run_times": {"this_property": ["r²SCAN single point with electric field gradients (10 atoms, 2,250 k-points): 56 s on 16 vCPUs (Intel Xeon).", "r²SCAN single point with electric field gradients (10 atoms, 1,024 k-points): 41 s on 4 vCPUs (AMD EPYC).", "r²SCAN single point (10 atoms, 486 k-points): 32 s on 4 vCPUs (AMD EPYC).", "Together these used 20 vCPU-minutes."]}}